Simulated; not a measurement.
{"formula": "Ta3Ga2", "space_group": "P4/mbm", "property": "surface energy and work function", "of": {"face": "(2 1 1)", "termination": "half a plane of Ta, with Ta at 0.75 Å and 2 Ga at 0.87 Å beneath it as cut"}, "method": {"name": "r²SCAN on a slab", "program": "dft", "known_error": "In our r²SCAN tests, work functions were 0.2 eV too low on average and up to 0.7 (37 faces of 16 crystals), and five elements' mean surface energies within 21% of measurement; compounds' are untested."}, "notes": ["The surface stress is rough: in our test on one face of a metal, it went from 0.8 to 1.9 N/m with the mesh and the thickness.", "The cut leaves half of one plane on each side, and a face that ends in a whole plane can have very different values.", "The cut breaks 26.7 Ta–Ta (3.07 to 3.58 Å), 22.5 Ta–Ga (2.60 to 2.73 Å) and 1.4 Ga–Ga (2.44 Å) bonds per nm², for the two new faces together.", "The slab is bare and stoichiometric. A learned potential (PET-OMat) chose its cut and starting positions, from which r²SCAN relaxed it. A reconstruction may have been missed, and no other thickness was tried.", "The values leave out spin–orbit coupling."], "structure": {"cell": {"a": 6.854, "c": 3.495}, "sites": [["Ta", "2a", 0, 0, 0], ["Ta", "4h", 0.1753, 0.6753, 0.5], ["Ga", "4g", 0.3744, 0.8744, 0]], "relaxed_in": "r²SCAN", "starting_structure": "a calculated one from the Materials Project", "slab": {"atoms": 100, "thickness_A": 11.5, "surface_cell": {"a": 9.79, "b": 15.33, "gamma": 108.2}}}, "values": {"surface_energy_J_per_m2": 2.42, "work_function_eV": 4.48, "tensile_surface_stress_averaged_over_directions_N_per_m": 2.7, "outer_atoms_move_out_from_slab_middle_A": {"Ta": -0.46}}, "ground_state": {"method": "r²SCAN", "program": "dft", "energy_above_hull_meV_per_atom": 0, "magnetic_order": "none"}, "notes_on_the_results": {"notes": ["Another cut of this face gives 2.44 J/m², as the mean of its two sides."]}, "run_times": {"this_property": ["The learned potential PET-OMat, first guess at the structure, which DFT may not use (10 atoms): 9 s on 4 vCPUs (AMD EPYC).", "The learned potential PET-OMat, screening and relaxations of candidate slabs, 3 runs (at most 112 atoms): from 39 s (1 face) to 3.1 min (11 faces) on 16 vCPUs (AMD EPYC), summing to 4.6 min.", "r²SCAN relaxation in a fixed cell (50 atoms, 20 k-points, cell with vacuum, 6 steps): 7 s on one H100 GPU.", "r²SCAN relaxation in a fixed cell, 5 runs (cell with vacuum): from 43 s (20 atoms, 66 k-points, 6 steps) to 4.7 min (100 atoms, 12 k-points, 6 steps) on 16 vCPUs (AMD EPYC), summing to 7.7 min.", "r²SCAN single point, 9 runs: from 17 s (10 atoms, 1,280 k-points) to 2.4 min (50 atoms, 48 k-points, cell with vacuum) on 16 vCPUs (AMD EPYC), summing to 7.7 min.", "r²SCAN single point (10 atoms, 1,392 k-points): 1.8 min on 4 vCPUs (Intel Xeon 6975P-C).", "r²SCAN single point (100 atoms, 24 k-points, cell with vacuum): 8 s on one H100 GPU.", "Together these used 5.5 vCPU-hours and 15 s of an H100.", "These runs were for 6 cuts of its faces together."]}}